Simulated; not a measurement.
{"formula": "LaV3O9", "space_group": "C222_1", "property": "orbital make-up of the electronic states", "method": {"name": "r²SCAN, with Löwdin's projections of the states", "program": "our DFT code", "known_error": "In our tests on 61 crystals, our DFT code and VASP agreed within 0.05 eV on a centre and 1 point on a share nine times in ten, but another choice of orbitals often changes a share by 10 to 60% of itself, and typically moves a centre by 0.1 eV, or by 0.3 for an early metal's d and 0.7 for a metal's p."}, "notes": ["Our DFT code projects the states on free atoms' orbitals, made orthogonal by Löwdin's method, and our own script averages over energy, so counts and shares are approximate.", "A shell's centre is the mean energy of the middle 80% of its filled states, over all its element's atoms, and its marks are the means around their 10% and 90% points. Its count includes its share of the bonds, so a formally empty shell has one too.", "What a shell has below the lowest energy that is counted, as in the 2s bands of N, O and F, is left out, so its count can be short.", "Energies are from the valence-band top, and states are counted down to −12 eV. A shell may have gaps between its marks, so its centre is a mean and needn't be a level. Weight in a distant band can pull a mark far out, and the centre too.", "The shares of the highest filled and the lowest empty state are means over any states that are degenerate with them. Those within 0.3 eV can differ, since a flatter band nearby can outweigh that state.", "The rest of the states lies in shells that aren't named, such as most elements' outer s, or in no orbital, as between the atoms. Most metals' empty p shells aren't projected on, so their neighbours' counts and shares take in part of that weight.", "The d shell of La is wide enough to take in part of the neighbours' states, so its weight in the filled states can be too high.", "The f shell of La is empty in the free atom, so its count is mixed in from other states, and its weight in the filled states depends much on the projection.", "The remaining notes are on the crystal's structure and ground state.", "In our tests on thirteen oxides of pentavalent V, the gap in r²SCAN was from 13% narrower than the measured one to 30% wider, and more often wider."], "caution": "The crystal's structure or ground state is in some doubt; see the notes after the results.", "structure": {"cell": {"a": 9.054, "b": 11.967, "c": 7.758}, "sites": [["La", "4a", 0.1125, 0, 0], ["V", "4a", 0.7482, 0, 0], ["V", "8c", 0.02, 0.3226, 0.4645], ["O", "4b", 0, 0.3672, 0.25], ["O", "8c", 0.0053, 0.186, 0.4776], ["O", "8c", 0.1349, 0.3883, 0.9361], ["O", "8c", 0.1414, 0.0221, 0.6696], ["O", "8c", 0.1799, 0.3704, 0.537]], "relaxed_in": "r²SCAN", "starting_structure": "a calculated one from the Alexandria database"}, "values": {"filled_shells": {"La 5d": {"electrons_per_atom": 1.0, "centre_eV": -2.73, "lower_mark_eV": -3.8, "upper_mark_eV": -1.2}, "La 4f": {"electrons_per_atom": 0.2, "centre_eV": -1.85, "lower_mark_eV": -3.1, "upper_mark_eV": -0.6}, "V 3d": {"electrons_per_atom": 2.9, "centre_eV": -3.26, "lower_mark_eV": -4.3, "upper_mark_eV": -1.8}, "O 2p": {"electrons_per_atom": 4.7, "centre_eV": -2.2, "lower_mark_eV": -4.0, "upper_mark_eV": -0.6}}, "shares_within_0.3_eV_of_the_valence_band_top_percent": {"O 2p": 97, "V 3d": 1, "the rest": 1}, "shares_within_0.3_eV_of_the_conduction_band_bottom_percent": {"V 3d": 74, "O 2p": 19, "La 5d": 2, "La 4f": 1, "the rest": 4}, "shares_of_the_highest_filled_state_percent": {"O 2p": 98, "the rest": 1}, "shares_of_the_lowest_empty_state_percent": {"V 3d": 74, "O 2p": 15, "La 5d": 8, "the rest": 2}}, "ground_state": {"method": "r²SCAN", "program": "our DFT code", "energy_above_hull_meV_per_atom": 33, "magnetic_order": "none"}, "notes_on_the_results": {"notes": ["The remaining notes are on the crystal's structure and ground state.", "Another structure of this formula, one from the Materials Project in space group P2_1/m, lies 19 meV per atom below the crystal."]}, "run_times": {"this_property": ["Our DFT code, r²SCAN single point with density of states (26 atoms, 4×4×4 k-mesh, 448-point k-mesh for the density of states): 75 s on 16 vCPUs (AMD EPYC)."]}}